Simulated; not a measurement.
{"material": "amorphous SiO₂/largely crystalline HfO₂ with an oxide layer of 75% Ta and 25% Ca", "family": "dipole layers between amorphous silica and largely crystalline hafnia", "design": {"dopant": "Ca", "codopant": "Ta", "share": 75}, "added_cations_1e14_per_cm2": {"Ca": 1.81, "Ta": 5.44}, "method": "Learned potentials made this structure. NEP89 quenched the two films, and PET-MAD relaxed them, and then, with every mass set to 25 u, melted the middle of the stack at 5000 K, held it at 3200 K for 4.5 ps, cooled it to 1400 K in 9 ps and then to 100 K, and relaxed it. r²SCAN at 500 eV (PAW, Γ point, dipole correction) then relaxed it for up to 12 steps, towards 0.12 eV/Å. Atoms tagged 0 stayed where the potentials put them, and those tagged 2 moved as one body. The undoped stacks' and crystalline oxides' values were calculated beforehand in the DFT code, with the same PAW files. A threshold shift is the vacuum step of a blank, which is the same stack with a layer of HfO₂, less this stack's.", "check_against_measurements": "This method missed its check: for six elements, differences between mean shifts were 0.32 V off, where 0.25 was allowed and predicting no change gives 0.44. That supports a large change's direction, and not its size. The other quantities are unchecked. No measured shift was compared for Ca.", "limits": "There is no silicon channel, gate metal or fixed charge, and the layer was put at the interface by hand. The potentials have no explicit long-range electrostatics. PET-MAD's energies favour large dipoles more than r²SCAN's do, so it probably exaggerates differences between layers. The slab's free faces can set its gap. The melt's height is fixed by an assumed volume for each oxide, which the added thickness mostly repeats.", "note": "This is one small glass. Its step scatters from glass to glass by 0.6 to 1.2 V, depending on the layer, so only the mean of many is a prediction. A state's shares are as the DFT code divides it among the atoms, and another division would give other shares.", "zero_of_the_shifts": "The blank only adds HfO₂ to HfO₂, which should shift nothing, yet its vacuum step lies 0.26 ± 0.05 V from that of the stack with no layer, for an unknown cause. So the zero of these shifts is unsure by about that much, and those from the blank were mostly more negative than the measured ones.", "threshold_shift_of_all_cells_V": {"mean": -0.268, "standard_error": 0.07, "cells": 128, "mean_from_the_stack_with_no_layer": -0.003}, "r2SCAN": {"vacuum_step_hafnia_less_silica_eV": -1.113, "slab_gap_eV": 4.132, "highest_filled_state_shares": {"O": 0.96, "Si": 0.0, "Hf": 0.04, "Ta": 0.0, "Ca": 0.0}, "lowest_empty_state_shares": {"O": 0.34, "Si": 0.01, "Hf": 0.1, "Ta": 0.54, "Ca": 0.01}, "threshold_shift_V": -0.709, "largest_force_left_eV_per_angstrom": 0.102, "dopants": {"Ca": {"effective_coordination_number": 5.09, "oxygen_bond_angstrom": 2.326, "share_of_its_oxygens_on_Si": 0.2, "share_of_its_oxygens_on_Hf": 0.6}, "Ta": {"effective_coordination_number": 4.85, "oxygen_bond_angstrom": 1.932, "share_of_its_oxygens_on_Si": 0.23, "share_of_its_oxygens_on_Hf": 0.54}}, "Si_O_Si_bridges": 42, "oxygens_on_one_Si": 12, "O_O_bonds": 0}, "structure_from_the_learned_potentials": {"cell_angstrom": [10.5, 10.5, 30.0], "elements": "O O Si O O O O O O Si Si Si Si O O Si O Si O O O Si Si O O Si O O Si O O O O Si O Si Si O O Si O O O O O O O O Si O O O Si O O O O Si Si Si Si O Si Si O O O O O Si O O Hf O O Hf O Hf Hf O O O Hf Hf O O Hf O Hf O Hf O O O Hf O Hf O O O O O Hf O O O O O O O O O O O O O O O O Hf O O Hf Hf O O O Hf O O Hf Hf O O O Hf O O Hf Hf O Hf Hf Hf O Ta Ta O O O O O O O O O Ca O Ta O Ta Ca O Ta Ta O O O O", "tags": "1100100101001000111011101110101010011110011010010110010101100001001110102121212121212111222222121111122122221112111121111112112222112222122121221111111111111111111111111", "positions_angstrom": [[2.368, 1.0, 14.427], [4.474, 8.516, 10.117], [0.344, 5.976, 6.418], [9.718, 9.804, 5.606], [2.569, 6.651, 15.44], [4.152, 6.838, 8.104], [7.251, 0.693, 5.49], [9.153, 4.416, 11.453], [0.529, 8.757, 7.725], [6.884, 9.833, 12.808], [0.458, 9.596, 9.097], [3.5, 6.407, 6.677], [5.002, 5.104, 11.778], [6.832, 5.11, 6.968], [0.654, 3.058, 8.149], [5.507, 4.121, 6.836], [6.918, 10.473, 9.935], [9.334, 8.428, 11.383], [7.865, 5.535, 9.345], [6.113, 8.684, 8.11], [2.84, 2.336, 9.424], [4.34, 3.054, 9.63], [8.072, 5.52, 10.942], [4.323, 5.068, 6.221], [0.314, 8.283, 12.06], [1.601, 9.198, 11.652], [4.721, 4.308, 13.185], [5.189, 3.599, 8.344], [1.195, 2.086, 9.288], [5.562, 2.706, 5.964], [6.613, 5.177, 11.573], [8.28, 10.356, 7.694], [5.7, 8.794, 12.422], [6.818, 10.139, 8.377], [4.544, 0.043, 5.574], [3.599, 0.685, 15.429], [6.704, 1.041, 18.063], [9.812, 2.28, 12.962], [9.622, 9.138, 9.932], [5.759, 1.071, 6.127], [3.595, 9.379, 7.725], [4.397, 6.575, 11.905], [5.402, 2.076, 10.366], [9.48, 6.137, 7.347], [4.651, 1.91, 15.197], [8.721, 3.647, 7.698], [3.735, 7.748, 5.715], [1.718, 9.18, 10.033], [0.486, 8.895, 6.091], [1.279, 0.242, 12.073], [8.632, 6.976, 11.326], [1.92, 6.02, 6.895], [4.563, 8.34, 8.529], [8.165, 2.155, 10.754], [1.916, 9.595, 5.646], [4.17, 4.324, 10.629], [0.292, 7.362, 5.521], [4.41, 8.166, 11.692], [6.76, 1.334, 10.805], [8.717, 0.44, 6.222], [3.476, 9.358, 6.096], [0.119, 4.393, 5.939], [10.071, 3.192, 6.933], [9.49, 2.828, 11.435], [9.642, 1.796, 6.221], [0.574, 0.648, 8.721], [4.232, 8.784, 19.991], [9.4, 9.031, 17.557], [6.981, 10.009, 14.386], [8.234, 5.179, 7.835], [8.315, 9.372, 12.202], [5.866, 0.78, 7.724], [6.593, 5.854, 22.983], [0.775, 1.025, 18.556], [4.844, 6.968, 22.692], [6.488, 4.406, 17.993], [6.592, 4.481, 24.455], [4.703, 2.08, 20.443], [1.345, 3.191, 24.083], [6.606, 1.767, 20.997], [3.095, 4.482, 24.454], [7.303, 8.969, 19.819], [8.344, 8.441, 24.079], [3.27, 9.888, 18.771], [1.346, 9.696, 22.496], [5.004, 3.624, 19.253], [8.464, 2.37, 20.512], [8.079, 5.266, 16.953], [3.093, 5.854, 22.98], [3.093, 9.731, 24.455], [10.094, 0.608, 22.979], [10.094, 4.484, 24.456], [3.094, 2.041, 24.51], [6.594, 7.29, 24.508], [1.271, 7.279, 20.427], [1.345, 4.445, 22.499], [9.836, 5.005, 18.874], [1.218, 5.756, 19.161], [10.474, 1.689, 15.688], [6.628, 6.561, 20.798], [0.083, 3.887, 17.237], [8.342, 4.446, 22.5], [8.344, 3.19, 24.082], [10.053, 0.971, 20.841], [10.094, 2.042, 24.507], [3.093, 7.29, 24.505], [4.844, 1.719, 22.692], [10.094, 7.293, 24.507], [10.285, 3.434, 20.154], [0.372, 2.507, 10.63], [2.868, 0.808, 16.93], [8.342, 9.695, 22.495], [6.72, 7.703, 17.502], [10.053, 6.157, 20.931], [8.191, 1.039, 18.916], [3.024, 6.243, 20.816], [8.343, 6.97, 22.691], [3.026, 3.27, 20.854], [4.151, 8.333, 17.432], [5.759, 7.741, 19.378], [10.142, 8.7, 20.575], [7.964, 3.992, 19.375], [10.013, 10.058, 19.136], [6.593, 0.605, 22.982], [2.158, 3.073, 18.602], [3.032, 0.743, 20.451], [10.093, 9.734, 24.448], [1.345, 8.441, 24.079], [4.843, 9.692, 22.498], [1.345, 1.722, 22.692], [8.407, 7.643, 20.726], [1.376, 2.185, 20.304], [4.845, 4.443, 22.497], [6.595, 2.041, 24.508], [6.594, 9.732, 24.454], [4.844, 8.438, 24.081], [4.343, 9.819, 15.235], [8.344, 1.721, 22.691], [3.093, 0.605, 22.983], [3.244, 4.814, 19.363], [1.343, 6.97, 22.69], [6.039, 8.867, 15.781], [10.093, 5.856, 22.983], [4.845, 3.19, 24.081], [6.818, 10.391, 16.964], [0.615, 0.969, 13.707], [1.374, 2.319, 16.951], [10.427, 6.472, 16.871], [1.566, 8.915, 19.068], [6.697, 2.521, 17.353], [2.214, 3.474, 15.807], [6.519, 0.831, 12.307], [5.254, 0.815, 18.855], [10.317, 9.987, 14.203], [3.007, 8.733, 12.281], [7.124, 3.311, 14.426], [8.82, 10.324, 15.744], [5.002, 5.974, 18.486], [8.596, 7.248, 16.98], [8.737, 6.742, 18.95], [1.262, 5.363, 16.018], [9.152, 3.676, 15.213], [0.322, 4.954, 14.548], [4.119, 6.602, 16.587], [5.4, 3.552, 14.757], [2.878, 5.296, 17.419], [8.065, 7.995, 15.394], [5.26, 4.725, 16.236], [5.241, 7.115, 15.193]]}, "structure_after_r2SCAN": {"cell_angstrom": [10.5, 10.5, 30.0], "elements": "O O Si O O O O O O Si Si Si Si O O Si O Si O O O Si Si O O Si O O Si O O O O Si O Si Si O O Si O O O O O O O O Si O O O Si O O O O Si Si Si Si O Si Si O O O O O Si O O Hf O O Hf O Hf Hf O O O Hf Hf O O Hf O Hf O Hf O O O Hf O Hf O O O O O Hf O O O O O O O O O O O O O O O O Hf O O Hf Hf O O O Hf O O Hf Hf O O O Hf O O Hf Hf O Hf Hf Hf O Ta Ta O O O O O O O O O Ca O Ta O Ta Ca O Ta Ta O O O O", "tags": "1100100101001000111011101110101010011110011010010110010101100001001110102121212121212111222222121111122122221112111121111112112222112222122121221111111111111111111111111", "positions_angstrom": [[2.365, 0.914, 14.545], [4.482, 8.508, 10.12], [0.344, 5.976, 6.418], [9.718, 9.804, 5.606], [2.541, 6.557, 15.618], [4.152, 6.838, 8.104], [7.251, 0.693, 5.49], [9.175, 4.378, 11.448], [0.529, 8.757, 7.725], [6.89, 9.773, 12.858], [0.458, 9.596, 9.097], [3.5, 6.407, 6.677], [5.035, 5.077, 11.83], [6.832, 5.11, 6.968], [0.654, 3.058, 8.149], [5.507, 4.121, 6.836], [6.933, 10.448, 9.939], [9.344, 8.406, 11.389], [7.874, 5.509, 9.354], [6.113, 8.684, 8.11], [2.858, 2.338, 9.424], [4.371, 3.032, 9.646], [8.095, 5.488, 10.951], [4.323, 5.068, 6.221], [0.324, 8.281, 12.07], [1.607, 9.208, 11.677], [4.761, 4.334, 13.268], [5.189, 3.599, 8.344], [1.208, 2.084, 9.286], [5.562, 2.706, 5.964], [6.645, 5.153, 11.608], [8.28, 10.356, 7.694], [5.694, 8.754, 12.451], [6.818, 10.139, 8.377], [4.544, 0.043, 5.574], [3.594, 0.664, 15.565], [6.704, 0.959, 18.215], [9.86, 2.245, 12.983], [9.628, 9.121, 9.936], [5.759, 1.071, 6.127], [3.595, 9.379, 7.725], [4.418, 6.549, 11.897], [5.441, 2.046, 10.365], [9.48, 6.137, 7.347], [4.611, 1.913, 15.307], [8.721, 3.647, 7.698], [3.735, 7.748, 5.715], [1.714, 9.216, 10.055], [0.486, 8.895, 6.091], [1.302, 0.237, 12.158], [8.666, 6.943, 11.328], [1.92, 6.02, 6.895], [4.563, 8.34, 8.529], [8.19, 2.095, 10.814], [1.916, 9.595, 5.646], [4.221, 4.273, 10.685], [0.292, 7.362, 5.521], [4.414, 8.14, 11.692], [6.78, 1.286, 10.842], [8.717, 0.44, 6.222], [3.476, 9.358, 6.096], [0.119, 4.393, 5.939], [10.071, 3.192, 6.933], [9.519, 2.789, 11.466], [9.642, 1.796, 6.221], [0.574, 0.648, 8.721], [4.21, 8.714, 20.147], [9.39, 8.937, 17.754], [7.007, 9.882, 14.445], [8.234, 5.179, 7.835], [8.31, 9.329, 12.211], [5.866, 0.78, 7.724], [6.562, 5.688, 23.188], [0.769, 0.907, 18.728], [4.813, 6.801, 22.897], [6.452, 4.31, 18.187], [6.561, 4.315, 24.66], [4.684, 1.971, 20.624], [1.315, 3.024, 24.288], [6.576, 1.671, 21.2], [3.064, 4.315, 24.659], [7.285, 8.868, 20.028], [8.313, 8.274, 24.284], [3.223, 9.791, 18.929], [1.316, 9.529, 22.701], [4.976, 3.528, 19.44], [8.434, 2.26, 20.713], [8.044, 5.186, 17.166], [3.062, 5.688, 23.186], [3.062, 9.565, 24.66], [10.063, 0.441, 23.184], [10.063, 4.317, 24.661], [3.063, 1.874, 24.715], [6.563, 7.124, 24.713], [1.238, 7.154, 20.642], [1.314, 4.279, 22.704], [9.79, 4.899, 19.088], [1.176, 5.662, 19.362], [10.469, 1.612, 15.818], [6.585, 6.468, 20.992], [0.042, 3.776, 17.448], [8.311, 4.279, 22.705], [8.313, 3.024, 24.288], [10.032, 0.846, 21.037], [10.063, 1.876, 24.712], [3.062, 7.124, 24.71], [4.813, 1.553, 22.898], [10.063, 7.127, 24.712], [10.252, 3.311, 20.336], [0.388, 2.486, 10.632], [2.861, 0.766, 17.067], [8.311, 9.529, 22.7], [6.688, 7.667, 17.681], [10.012, 6.03, 21.14], [8.161, 0.958, 19.102], [2.998, 6.122, 21.016], [8.312, 6.804, 22.896], [3.0, 3.171, 21.039], [4.067, 8.262, 17.598], [5.743, 7.663, 19.571], [10.11, 8.574, 20.774], [7.916, 3.893, 19.584], [10.013, 9.939, 19.348], [6.563, 0.438, 23.187], [2.12, 2.982, 18.794], [3.008, 0.644, 20.608], [10.062, 9.567, 24.654], [1.314, 8.274, 24.284], [4.813, 9.526, 22.703], [1.314, 1.556, 22.897], [8.37, 7.532, 20.951], [1.356, 2.086, 20.497], [4.814, 4.277, 22.702], [6.564, 1.874, 24.714], [6.564, 9.565, 24.659], [4.814, 8.272, 24.286], [4.382, 9.812, 15.406], [8.313, 1.555, 22.896], [3.063, 0.438, 23.188], [3.222, 4.711, 19.549], [1.313, 6.804, 22.895], [6.054, 8.812, 15.904], [10.062, 5.689, 23.188], [4.814, 3.023, 24.286], [6.844, 10.34, 17.08], [0.616, 0.943, 13.8], [1.339, 2.226, 17.14], [10.394, 6.37, 17.082], [1.538, 8.809, 19.292], [6.699, 2.45, 17.531], [2.188, 3.396, 16.016], [6.525, 0.77, 12.344], [5.261, 0.737, 19.015], [10.283, 9.96, 14.227], [3.013, 8.706, 12.278], [7.101, 3.283, 14.604], [8.87, 10.174, 15.857], [4.986, 5.902, 18.659], [8.565, 7.168, 17.199], [8.696, 6.647, 19.162], [1.24, 5.274, 16.221], [9.085, 3.612, 15.501], [0.282, 4.837, 14.773], [4.094, 6.537, 16.768], [5.374, 3.552, 14.868], [2.851, 5.228, 17.618], [8.079, 7.918, 15.593], [5.229, 4.663, 16.394], [5.222, 7.067, 15.376]]}, "run_times": ["melt and quench of 2 cells with the learned potential PET-MAD, 64 runs (169 atoms): 2,121 to 4,996 s each on 4 vCPUs (AMD EPYC, Intel Xeon).", "r²SCAN relaxation, 128 runs (169 atoms): 104 to 1,045 s each on 16 vCPUs (AMD EPYC, Intel Xeon).", "HSE06 single point, 4 runs (169 atoms): 406 to 755 s each on 16 vCPUs (AMD EPYC)."]}